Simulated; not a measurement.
{"formula": "Mn2Co4Ga2C", "space_group": "I4/mmm", "property": "Bader charges", "method": {"name": "r²SCAN, with Bader's analysis of the density", "program": "our DFT code", "known_error": "In our tests on over 100 crystals, our DFT code's and VASP's mean charges of an element differed by 0.01 e in the median, and by about 0.3 e at most, in perchlorates, where our DFT code's match a calculation with all the electrons."}, "notes": ["A Bader charge is not an oxidation state: in a salt it's usually smaller, and in an alloy it also counts how the atoms share the space.", "Our own script averages the atoms' charges, and gives any maximum of the density on a bond between two like atoms of a non-metal or metalloid to those atoms.", "Electrons between the atoms, as in an electride, count as an atom's unless the density has a maximum there.", "The remaining notes are on the crystal's structure and ground state.", "r²SCAN puts the magnetic metals Cr, Fe and Co too low in energy beside many of their compounds, so one that has been made can seem unstable, most of all where that element is among its competing phases.", "r²SCAN can give a metal moments that are too large, or that the real one lacks, and can choose the wrong order."], "structure": {"cell": {"a": 5.575, "c": 6.509}, "sites": [["Mn", "4e", 0, 0, 0.2889], ["Co", "8h", 0.2439, 0.2439, 0], ["Ga", "4d", 0, 0.5, 0.25], ["C", "2a", 0, 0, 0]], "relaxed_in": "r²SCAN", "starting_structure": "a calculated one from the Alexandria database"}, "values": {"mean_charges_e": {"Mn": 0.59, "Co": -0.1, "Ga": 0.22, "C": -1.25}, "mean_basin_volumes_Å3": {"Mn": 10.3, "Co": 11.7, "Ga": 12.8, "C": 8.3}}, "ground_state": {"method": "r²SCAN", "program": "our DFT code", "energy_above_hull_meV_per_atom": 37, "magnetic_order": "ferromagnetic"}, "run_times": {"this_property": ["Our DFT code, r²SCAN single point with Bader charges (9 atoms, 10×10×10 k-mesh, spin-polarised): 57 s on 4 vCPUs (AMD EPYC)."]}}